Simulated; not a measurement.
{"material": "Pmc2₁ ScAlN₂(110) on Im-3m W(110)", "what": "A dielectric film's permittivity, and the inverse capacitance of its ideal interface, calculated in r²SCAN+rVV10", "check_against_measurements": "The interface capacitance from this method failed its check against measurements, so it is only an ideal, abrupt interface's and shouldn't be taken for a real device's. On six measured capacitors it did worse than guessing, being about 60 m²/F too low for two of amorphous Al₂O₃, for which sapphire stood in, and from 7 too low to 9 too high for the others. The permittivities were far better than guessing, but also missed the bars that were set beforehand: the static one through a few crystals with soft modes, and the electronic one narrowly.", "cell": {"method": "Both lattices are from r²SCAN+rVV10 in VASP, and the electrode is strained to fit the film. This is the pair's smallest fit, whose faces needn't be those that would grow. The learned potential PET-MAD, with D3's dispersion, relaxed 32 placings and chose the endings and how the two lie. r²SCAN+rVV10 in our DFT code then relaxed the stack to 0.01 eV/Å, within any symmetry that it nearly had, and with the electrode's last 3 Å held where that potential left it. The DFT runs have no spin. It wasn't searched for unstable modes, and nothing tests whether the two would react.", "film": {"bulk_lattice_lengths_A": [3.322, 5.916, 4.934], "atoms": 128, "thickness_between_outer_atoms_A": 21.6, "plane_at_the_interface_before_relaxing": "4 N and 2 Al and 2 Sc"}, "electrode": {"bulk_lattice_lengths_A": [3.159, 3.159, 3.159], "atoms": 45, "thickness_between_outer_atoms_A": 9.0, "plane_at_the_interface_before_relaxing": "9 W", "strain_in_the_plane": "+4.1% and +1.2%"}, "shortest_distance_across": "1.97 Å, from the electrode's W to the film's N"}, "warnings": ["The film is one ordered cell that stands in for an alloy, and its face is named on that cell's axes."], "definitions": "The permittivity is along the film's normal. For a film of thickness t, 1/C per area is t/(ε ε₀) plus this one interface's inverse capacitance, and a capacitor's other interface adds its own. t counts from where the film would begin if all its atoms had the density of its middle, and each Å by which that plane is moved into the film adds 11.29/ε m²/F. A negative value only means that the film acts thinner than t. The added oxide thickness is the same quantity in Å of SiO₂. The electrode's imperfect screening is included. A small part of that, the Fermi level's rise within its bands, was worked out from its levels outside the program. Here t counts from 0.89 Å above the electrode's highest atom. Our DFT code's own output counts t from the input's dielectric_boundary, midway between the two sides, and lacks that small part, so it prints another value.", "with_relaxed_ions": {"method": "r²SCAN+rVV10, on 3×3 k-points with 0.15 eV of Gaussian smearing. A charged sheet over the film draws in 3×10¹² electrons per cm², and the values come from a straight line through the potential's change in the film. The ions relax in its field, at 0 K, with the film free along its normal and in shear but clamped in its plane. Constant forces cancel those that the first relaxation left.", "program": "Our DFT code (PAW, 500 eV)", "known_error": "The permittivity was a median of 4% from measurements at room temperature, on 39 crystals, but four of the five measured above 30 came out 18 to 110% too high. The inverse capacitance failed its check, and in trials on about 40 stacks a thicker film, a tighter relaxation or an electrode's finer k-mesh moved it by up to 0.8 m²/F, but for one that then fell into another structure.", "errors_from_the_lines_bend_and_any_leak_alone": {"permittivity": 0.03, "inverse_capacitance_m2_per_F": 0.03}, "static_permittivity": 10.3, "inverse_interface_capacitance_m2_per_F": -1.1, "added_oxide_thickness_A": -0.4}, "with_frozen_ions": {"method": "r²SCAN+rVV10, on 3×3 k-points with 0.15 eV of Gaussian smearing. A charged sheet over the film draws in 3×10¹² electrons per cm², and the values come from a straight line through the potential's change in the film. The ions are frozen.", "program": "Our DFT code (PAW, 500 eV)", "known_error": "The permittivity was 5% too high on average, against 36 measured crystals. This inverse capacitance wasn't compared with measurements. A k-mesh twice as fine moved it by up to 0.3 m²/F on ten electrodes. VASP repeated it within 0.5 on five of the six stacks that had a value in both codes.", "errors_from_the_lines_bend_and_any_leak_alone": {"permittivity": 0.01, "inverse_capacitance_m2_per_F": 0.06}, "electronic_permittivity": 5.37, "inverse_interface_capacitance_m2_per_F": -1.6, "added_oxide_thickness_A": -0.6}, "bulk_crystal": {"method": "The dielectric response of the film's bulk crystal in r²SCAN+rVV10, along the film's normal, at 0 K and in a fixed cell", "program": "our DFT code", "known_error": "Against measurements, the electronic value was 5% too high on average (41 crystals). The static one was a median of 5% off (43), but up to 60% too high where a mode is soft, and over three times too high in rutile.", "pressure_at_this_lattice_GPa": -0.7, "static_permittivity": 10.3, "electronic_permittivity": 5.37}, "structure": {"about": "As relaxed above. The first 128 atoms are the film's.", "cell_in_the_plane_A": [[4.934, 6.784], [-4.934, 6.784]], "symbols": "N Sc Al N N Al Sc N N Sc Al N N Al Sc N N Sc Al N N Al Sc N N Sc Al N N Al Sc N N Sc Al N N Al Sc N N Sc Al N N Al Sc N N Sc Al N N Al Sc N N Sc Al N N Al Sc N N Sc Al N N Al Sc N N Sc Al N N Al Sc N N Sc Al N N Al Sc N N Sc Al N N Al Sc N N Sc Al N N Al Sc N N Sc Al N N Al Sc N N Sc Al N N Al Sc N N Sc Al N N Al Sc N W W W W W W W W W W W W W W W W W W W W W W W W W W W W W W W W W W W W W W W W W W W W W", "positions_A": "-0.43 9.90 37.92; -2.40 9.83 38.10; 2.68 6.38 37.62; 4.42 6.28 37.97; 1.95 4.78 37.17; 0.05 4.74 37.13; 0.00 8.04 37.11; -2.77 8.06 37.01; -0.32 11.53 35.17; 2.47 4.66 35.15; -2.35 8.03 35.09; -0.48 7.91 35.08; 1.99 6.45 34.28; 0.10 6.36 34.21; 0.00 9.67 34.18; -2.77 9.63 34.12; 4.64 6.38 32.30; 2.48 6.33 32.29; -2.36 9.64 32.22; -0.48 9.54 32.19; -2.94 8.09 31.37; 0.11 1.22 31.31; 0.01 11.31 31.28; 2.17 4.49 31.25; -0.29 8.01 29.41; -2.45 7.97 29.39; 2.58 4.49 29.35; -0.48 11.18 29.30; 1.99 2.95 28.48; 0.11 2.85 28.42; 0.02 12.94 28.39; 2.17 6.12 28.36; -0.29 9.65 26.52; -2.45 9.60 26.49; 2.58 6.13 26.46; -0.47 12.81 26.41; 1.99 4.59 25.58; 0.11 4.49 25.54; 0.02 7.79 25.50; -2.76 7.75 25.47; -0.29 11.29 23.64; 2.49 4.47 23.60; -2.35 7.76 23.57; -0.47 7.66 23.53; 2.00 6.23 22.66; 0.12 6.13 22.65; 0.01 9.44 22.63; -2.75 9.39 22.59; -0.29 12.91 20.75; 2.47 6.12 20.66; -2.35 9.39 20.68; -0.47 9.33 20.66; -2.91 7.86 19.77; 0.14 0.99 19.83; 0.01 11.07 19.73; 2.15 4.22 19.68; -0.39 7.80 17.98; -2.58 7.73 17.69; 2.55 4.29 17.79; -0.54 10.96 17.76; 2.00 2.84 16.64; 0.12 2.63 16.95; -0.23 12.83 16.91; 2.29 6.03 17.00; -0.43 3.11 37.92; 2.54 9.83 38.10; -2.26 6.38 37.62; -0.52 6.28 37.97; -2.99 4.78 37.17; 0.05 11.52 37.13; 0.00 1.26 37.11; 2.17 8.06 37.01; -0.32 4.75 35.17; -2.46 4.66 35.15; 2.58 8.03 35.09; -0.48 1.12 35.08; -2.94 6.45 34.28; 0.10 13.15 34.21; 0.00 2.89 34.18; 2.17 9.63 34.12; -0.30 6.38 32.30; -2.45 6.33 32.29; 2.58 9.64 32.22; -0.48 2.76 32.19; 1.99 8.09 31.37; 0.11 8.00 31.31; 0.01 4.53 31.28; -2.76 4.49 31.25; -0.29 1.23 29.41; 2.48 7.97 29.39; -2.36 4.49 29.35; -0.48 4.39 29.30; 1.99 9.73 28.48; 0.11 9.63 28.42; 0.02 6.16 28.39; -2.76 6.12 28.36; -0.29 2.86 26.52; 2.48 9.60 26.50; -2.36 6.13 26.46; -0.47 6.03 26.41; -2.94 4.59 25.59; 0.11 11.27 25.54; 0.02 1.01 25.50; 2.17 7.75 25.47; -0.29 4.51 23.64; -2.45 4.47 23.61; 2.58 7.76 23.57; -0.47 0.87 23.53; -2.94 6.22 22.67; 0.11 12.91 22.65; 0.03 2.65 22.65; 2.17 9.39 22.60; -0.29 6.14 20.76; -2.45 6.09 20.68; 2.57 9.39 20.70; -0.48 2.51 20.69; 1.99 7.89 19.75; 0.10 7.77 19.80; 0.01 4.27 19.78; -2.77 4.19 19.68; -0.22 1.08 17.98; 2.54 7.94 17.73; -2.38 4.22 17.79; -0.50 4.18 17.81; 1.92 9.62 16.53; -0.09 9.37 16.99; 0.12 6.02 16.99; -2.96 5.76 16.96; 2.47 6.81 6.00; 3.02 8.32 8.10; 2.48 6.81 10.32; 3.00 8.32 12.51; 2.45 6.62 14.77; 0.83 9.07 6.00; 1.37 10.58 8.10; 0.83 9.09 10.30; 1.39 10.58 12.52; 0.89 9.06 14.66; -1.36 3.04 6.00; -0.82 4.55 8.10; -1.37 3.03 10.31; -0.87 4.53 12.49; -1.39 2.99 14.71; -0.82 11.33 6.00; -0.27 12.84 8.10; -0.82 11.33 10.30; -0.25 12.84 12.51; -0.80 11.27 14.53; -3.01 5.30 6.00; -2.46 6.81 8.10; -3.02 5.31 10.32; -2.47 6.85 12.47; -2.93 5.53 15.00; -0.27 6.06 6.00; 0.28 7.56 8.10; -0.27 6.06 10.29; 0.29 7.58 12.45; -0.29 6.09 14.42; 0.28 0.78 6.00; 0.83 2.29 8.10; 0.27 0.78 10.29; 0.82 2.31 12.50; 0.24 0.81 14.54; -1.91 8.32 6.00; -1.37 9.83 8.10; -1.92 8.31 10.30; -1.36 9.82 12.50; -1.88 8.42 14.70; 1.38 3.79 6.00; 1.92 5.30 8.10; 1.37 3.80 10.31; 1.92 5.29 12.48; 1.31 3.75 14.68"}, "run_times": ["structure search with the learned potential PET-MAD and D3 (173 atoms): 293 s on 16 vCPUs (Intel Xeon).", "r²SCAN+rVV10 relaxation of the stack in our DFT code (173 atoms): 239 s on 32 vCPUs (AMD EPYC).", "r²SCAN+rVV10 gating of the stack with frozen ions in our DFT code (173 atoms): 515 s on 32 vCPUs (AMD EPYC).", "r²SCAN+rVV10 gating of the stack with relaxed ions in our DFT code (173 atoms): 2,102 s on 60 vCPUs (Intel Xeon).", "r²SCAN+rVV10 dielectric response of the bulk crystal in our DFT code (8 atoms): 21 s on 16 vCPUs (AMD EPYC)."]}